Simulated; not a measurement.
{"formula": "CeFe4P12", "space_group": "Im-3", "property": "the elastic constants, and the bulk, shear and Young's moduli, in a hybrid", "method": {"name": "small strains in a hybrid, starting from the crystal as relaxed in B3LYP", "program": "dft", "run_in": "B3LYP", "in_general": "The crystal is strained slightly along each independent direction, in the hybrid that relaxed it and its own magnetic order. Each cell's atoms are relaxed on a coarse k-mesh, and r²SCAN's change of stress on a fine one corrects for that, except in a magnetic or correlated insulator, or where a strain nearly closes r²SCAN's gap. The moduli are Hill's means at 0 K. The DFT code relaxes the crystal and each strained cell's atoms, and gives the stresses. Our own scripts combine them and fit the constants."}, "values": {"bulk_modulus_in_GPa": 144, "shear_modulus_in_GPa": 127, "Young's_modulus_in_GPa": 294}, "structure": {"cell": {"a": 7.875}, "sites": [["Ce", "2a", 0, 0, 0], ["Fe", "8c", 0.25, 0.25, 0.25], ["P", "24g", 0, 0.1477, 0.3541]], "relaxed_in": "B3LYP", "starting_structure": "a calculated one from the Materials Project"}, "notes_on_the_results": {"notes": ["The DFT code strained the relaxed crystal in B3LYP. Its largest moment is 0.88 μB. Its stresses are corrected for a coarse k-mesh by runs of r²SCAN.", "Elastic constants in GPa (atoms relaxed under strains of about 1%): C₁₁ = 317, C₁₂ = 57.9, C₄₄ = 125.", "A polycrystal, by Hill's mean: bulk modulus 144 GPa, shear modulus 127 GPa, Young's modulus 294 GPa, Poisson's ratio 0.16.", "Held at B3LYP's lattice and not its own, and with its atoms relaxed, r²SCAN gives a bulk modulus of 135 GPa and a shear modulus of 132 GPa."], "on_the_method": {"caveats": ["The DFT code strained the relaxed crystal in B3LYP. Its largest moment is 0.88 μB. Its stresses are corrected for a coarse k-mesh by runs of r²SCAN."]}}, "run_times": {"this_calculation": ["r²SCAN relaxation in a fixed cell for the elastic constants, 6 runs (17 atoms, 9×9×9 k-mesh, spin-polarised, 5 steps): 96 s to 9.0 min each on 16 vCPUs (AMD EPYC), summing to 34 min.", "B3LYP relaxation in a fixed cell for the elastic constants, 3 runs (17 atoms, 32 k-points, spin-polarised): from 2.8 min (5 steps) to 11 min (6 steps) on 16 vCPUs (AMD EPYC), summing to 20 min.", "r²SCAN single point for the elastic constants, 6 runs (17 atoms, 32 k-points, spin-polarised): 61 s to 1.9 min each on 4 vCPUs (Intel Xeon), summing to 8.5 min.", "r²SCAN single point for the elastic constants, 6 runs (17 atoms, 9×9×9 k-mesh, spin-polarised): 25 s to 3.1 min each on 16 vCPUs, summing to 12 min.", "Together these used 18 vCPU-hours."]}}